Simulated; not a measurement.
{"material": "amorphous Sn₄₅Zn₄₀W₁₅ oxide", "nominal_atomic_percent": {"O": 63.64, "Sn": 16.36, "W": 5.45, "Zn": 14.55}, "how_its_cells_were_made": "The learned potential PET-MAD-S 1.6 cooled 6 melts of about 100 atoms (starting temperature 3200 to 3600 K) at 70 to 78 K/ps, with its pressure corrected to DFT's, to 45% of their starting temperature, and then to 300 K in a few ps. VASP, in r²SCAN+rVV10 without spin, then relaxed each glass's atoms and volume at 0 K. Springs kept the hot anions from pairing. So fast a quench leaves more disorder than a real glass has, and the composition may really crystallise or unmix.", "cells": 6, "density": {"method": "The volume that VASP's r²SCAN+rVV10 gave after the learned potential's quench.", "known_error": "It was 4% from the measured density (root mean square) in 45 oxide glasses and dense films.", "g_per_cm3": 6.47}, "thermal_conductivity": {"method": "Calculated by the harmonic theory of Allen and Feldman, in r²SCAN+rVV10 without spin, by our plane-wave PAW DFT code. That relaxed each cell's atoms again at its volume, to 0.003 eV/Å, and found its force constants by perturbation theory, at 500 eV and Γ. They were interpolated to 4×4×4 wavevectors, with the long-ranged forces of the Born charges. A mode's diffusivity sums its couplings to the others by the heat flux, and we gave that sum's delta function a Gaussian's standard deviation of 0.99 to 1 meV, which is four spacings of the lower half of the modes. The modes have Bose–Einstein statistics, and the structure is frozen at every temperature. Anharmonicity, the long free paths of sound waves, any electrons' heat and a film's interfaces are left out.", "known_error": "It usually reads low, and it failed its check on films. For about 55 bulk oxide glasses at room temperature, it gave a median 0.8 of the measured value, and 0.65 to 1.1 for eight in ten. About a quarter of those were measured as diffusivities, which we multiplied by our own heat capacities. For 19 oxide and nitride films the median was 0.8 too, but that range was 0.5 to 1.6, and it predicted the changes between one laboratory's films no better than assuming none. In–Zn and In–Ga–Zn oxides read 0.45 to 0.75, and no oxide of Hf or Zr could be checked. Other temperatures are nearly unchecked, and the cold values can be much lower still, as Si₃N₄'s was at 100 K.", "numerical_tests": "In tests on three to fourteen oxide cells each, other k-points, a higher cutoff or HSE06 moved the value at 300 K by under 2%. Twice the atoms moved Al₂O₃'s by 2%, and SiO₂'s by −1 ± 8%. VASP's force constants, with our own sum, agreed within 3% in two cells.", "cautions": ["Some of these results are doubtful; see the notes after them."], "at_300_k_w_per_m_k": 0.729, "its_standard_error_over_the_cells": 0.01, "by_cell_at_300_k_w_per_m_k": {"1": 0.738, "2": 0.717, "3": 0.707, "4": 0.699, "5": 0.752, "6": 0.76}, "thermal_diffusivity_at_300_k_mm2_per_s": 0.292, "by_temperature_w_per_m_k": {"100 K": 0.416, "150 K": 0.543, "200 K": 0.629, "250 K": 0.687, "300 K": 0.729, "400 K": 0.78, "500 K": 0.808, "600 K": 0.825}, "notes_on_the_results": {"cautions": ["In cell 4, some interpolated modes away from Γ are imaginary, and are left out."]}}, "minimum_thermal_conductivity": {"method": "Cahill and Pohl's formula, for comparison, with the speeds of sound from Voigt's averages of VASP's r²SCAN+rVV10 elastic constants. For those a learned potential proposed how the ions follow a strain.", "known_error": "For about 75 oxides and nitrides, the value at 300 K was a median 1.0 times the measured one, and 0.7 to 1.6 for eight in ten. Such cells' Young's moduli average about a fifth under the measured ones, so the speeds are probably a tenth low.", "longitudinal_and_transverse_speeds_km_per_s": [4.72, 2.45], "at_300_k_w_per_m_k": 0.9, "at_high_temperature_w_per_m_k": 0.99}, "thermodynamics": {"method": "Our harmonic sums over the same r²SCAN+rVV10 modes of our DFT code, at constant volume.", "known_error": "They weren't checked against measurements. They leave out anharmonicity, expansion, the glass transition and the configurational entropy.", "heat_capacity_j_per_g_k": {"100 K": 0.174, "150 K": 0.251, "200 K": 0.31, "250 K": 0.354, "300 K": 0.387, "400 K": 0.429, "500 K": 0.453, "600 K": 0.468}, "vibrational_entropy_at_300_k_j_per_k_and_mole_of_atoms": 21.3, "zero_point_energy_mev_per_atom": 66.8}, "vibrations": {"method": "Our sums over the same harmonic r²SCAN+rVV10 modes and Allen–Feldman diffusivities of our DFT code, with the cells pooled. A participation ratio is 1 where all atoms share a mode's energy equally.", "known_error": "They weren't checked against measurements. In four cells of various glasses, VASP's wavenumbers agreed within about 5 cm⁻¹ (root mean square). So small a cell describes the lowest band poorly, and overstates a localised mode's participation ratio.", "columns": ["per cent of the modes", "their mean diffusivity in mm²/s", "per cent of the conductivity at 300 K", "their mean participation ratio at Γ", "per cent of the infrared intensity at Γ, by the Born charges of every cell"], "by_wavenumber_per_cm": {"0 to 100": [11.2, 0.489, 24.4, 0.25, 1.7], "100 to 200": [20.7, 0.358, 32.0, 0.35, 6.3], "200 to 300": [16.9, 0.272, 18.5, 0.39, 12.5], "300 to 400": [12.4, 0.198, 8.8, 0.29, 15.1], "400 to 500": [11.3, 0.192, 6.7, 0.22, 18.3], "500 to 600": [9.8, 0.194, 5.0, 0.18, 16.7], "600 to 700": [7.9, 0.17, 2.9, 0.13, 10.9], "700 to 800": [5.2, 0.134, 1.2, 0.1, 9.3], "800 to 900": [2.8, 0.14, 0.5, 0.07, 7.2], "900 to 1000": [1.7, 0.019, 0.0, 0.03, 1.9], "1000 to 1100": [0.1, 0.009, 0.0, 0.02, 0.1]}}, "dielectric_response": {"method": "Perturbation theory in r²SCAN+rVV10 by our DFT code, on a shifted 2×2×2 mesh, with the ions' part from the harmonic modes at Γ. One soft mode can dominate that part in a cell, so these are medians over every cell.", "known_error": "These weren't themselves checked against measurements. In 356 oxide cells both constants were a median 2% above those of a method in VASP, whose static constant erred by about 25% against measured oxides. That one was 1.6 to 1.8 times too high for five of nine films with much La or Zr, and only 0.4 to 0.6 of the four highest measured constants, those of Nb₂O₅, SrTa₂O₆, LaLuO₃ and a bismuth borate.", "electronic_dielectric_constant": 4.22, "static_dielectric_constant": 17.2, "mean_born_charges_e": {"O": -2.06, "Sn": 4.14, "W": 5.5, "Zn": 2.29}}, "run_times": ["r²SCAN+rVV10 relaxation, perturbation theory with a field and Allen–Feldman sums in our DFT code, 6 runs (96 to 102 atoms): 533 to 686 s each on 16 vCPUs (AMD EPYC)."]}